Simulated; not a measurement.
{"material": "Fm-3m YH₂(111) on Fm-3m TiC(100)", "family": "joints between two conductors", "design": {"substrate": "TiC", "film": "YH2", "fit": 1}, "method": "One abrupt interface between two stoichiometric slabs in vacuum, at 0 K, with the film strained to the substrate. Indices are on the axes of each space group's standard setting. Each crystal was relaxed beforehand in r²SCAN+rVV10 in VASP. The learned potential PET-MAD ranked its faces and endings, and with D3 chose the arrangement, and but for magnetic metals and some other magnets set the film's thinning and inner displacements and each slab's far face, which DFT holds as they are. r²SCAN+rVV10 in our DFT code (PAW, 480 eV, dipole correction) relaxed up to 6 Å on each side of the interface, and the same atoms of each slab alone, for up to three pairs of endings. The values are those of the pair with the highest work of separation less the cost of its two cuts, which is the potential's less what the bare slabs gain in DFT.", "check_against_measurements": {"summary": "The works were compared with published values for 30 pairs. The 6 pairs of solid elements, whose values rest on estimated surface energies, were 0.27 J/m² off (root mean square), but the 24 of a metal on a carbide, nitride or boride, mostly measured as liquid drops and then raised by 28% (the median by which the solid metals' calculated surface energies exceed their liquids' measured surface tensions), were 1.3 J/m² too high on average, and their differences hardly beat predicting none (1.15 against 1.26 J/m²). The work functions of 41 faces, nearly all of elements, were 0.31 eV off, and 0.11 eV too low on average. Works between other compounds, and the distance, are unchecked. About a fifth of the library was added after this comparison: most of its magnets, ordered alloys and semimetals, every crystal of over 24 atoms, and those with Pr, Nd or a noble gas.", "properties": {"work of separation": {"bar": "missed, with an error in a change of 1.18 J/m², against a bar of 0.45 and 1.44 for predicting no change", "least_change_taken_as_resolved": "1.45 J/m²"}, "contact potential": {"bar": "missed, with an error in a change of 0.41 eV, against a bar of 0.30 and 0.82 for predicting no change", "least_change_taken_as_resolved": "0.45 eV"}}}, "warnings": ["Nothing tests how far the two crystals would react in time, or whether this interface could be grown. Other faces, endings or oxygen contents can give very different values."], "caution": "Some of these results are doubtful; see the notes after them.", "substrate": {"formula": "TiC", "space_group": "Fm-3m", "lattice_lengths_A": [4.326, 4.326, 4.326], "face": "(100)", "cells_in_the_ending": 1, "outer_planes_before_relaxing": "TiC, TiC at 2.2 Å", "on_the_relaxed_bare_face": "each element's outermost atom lies at a depth of 0.0 Å for C and 0.1 Å for Ti", "bare_work_function_eV": 4.62}, "film": {"formula": "YH2", "space_group": "Fm-3m", "lattice_lengths_A": [5.192, 5.192, 5.192], "face": "(111)", "cells_in_the_ending": 1, "outer_planes_before_relaxing": "H, Y at 0.7 Å, H at 1.5 Å, H at 3.0 Å", "on_the_relaxed_bare_face": "each element's outermost atom lies at a depth of 0.0 Å for H and 1.0 Å for Y", "note": "The lattice lengths are the unstrained crystal's, and the bare levels the strained film's.", "bare_work_function_eV": 2.99}, "fit": "5 cells of YH₂(111) on 6 of TiC(100), with [1-21] along [011], in 56.1 Å² and 132 atoms; the film is strained by +0.0% and −3.8% in the plane and +0.7% along its normal", "values": {"work_of_separation_J_per_m2": 2.04, "shortest_distance_across_A": 1.97, "contact_potential_eV": -1.64}, "standard_errors": {}, "definitions": {"work_of_separation_J_per_m2": "The energy to part the interface into two relaxed slabs, with the film still strained.", "shortest_distance_across_A": "The shortest distance between an atom of the substrate and one of the film.", "contact_potential_eV": "The film's work function less the substrate's, on the bare faces that join."}, "search": ["the learned potential PET-MAD, with D3's dispersion, relaxed 32 placings, and has a work of separation of 2.58 J/m² for this one", "TiC ends, before relaxing and in one cell of its face, in TiC, TiC at 2.2 Å", "YH₂ ends, before relaxing and in one cell of its face, in H, Y at 0.7 Å, H at 1.5 Å, H at 3.0 Å"], "other_endings": [], "bonding": "shortest distance across 1.97 Å (H–Ti, the film's atom first); contacts within 1.17 times their covalent radii and 0.7 Å of both atoms' shortest: H–Ti 5.3 per nm² at 1.97–2.03 Å, Y–C 10.7 per nm² at 2.50–2.79 Å, Y–Ti 5.3 per nm² at 3.03–3.04 Å", "structure": {"cell_A": [[-6.118, 0.0, 0.0], [-3.059, -9.177, 0.0], [0.0, 0.0, 38.4]], "symbols": "Ti C Ti C Ti C Ti C Ti C Ti C Ti C Ti C Ti C Ti C Ti C Ti C Ti C Ti C Ti C Ti C Ti C Ti C Ti C Ti C Ti C Ti C Ti C Ti C Ti C Ti C Ti C Ti C Ti C Ti C Ti C Ti C Ti C Ti C Ti C Ti C H Y H H Y H H Y H H Y H H Y H H Y H H Y H H Y H H Y H H Y H H Y H H Y H H Y H H Y H H Y H H Y H H Y H H Y H H Y H H Y H", "substrate_atoms": 72, "positions_from_the_learned_potential_A": [[-4.59, -4.59, 7.63], [-6.12, -6.12, 7.53], [-6.12, -6.12, 9.72], [-4.59, -4.59, 9.7], [-4.59, -4.59, 11.86], [-6.12, -6.12, 11.86], [-6.12, -6.12, 14.01], [-4.59, -4.59, 14.03], [-4.6, -4.58, 16.16], [-6.12, -6.12, 16.19], [-6.1, -6.16, 18.25], [-4.59, -4.6, 18.4], [-4.59, -1.53, 7.63], [-6.12, -3.06, 7.53], [-6.12, -3.06, 9.72], [-4.59, -1.53, 9.7], [-4.59, -1.53, 11.86], [-6.12, -3.06, 11.86], [-6.12, -3.06, 14.02], [-4.59, -1.53, 14.03], [-4.6, -1.53, 16.16], [-6.12, -3.06, 16.21], [-6.11, -3.06, 18.3], [-4.59, -1.52, 18.4], [-1.53, -4.59, 7.63], [-3.06, -6.12, 7.53], [-3.06, -6.12, 9.72], [-1.53, -4.59, 9.7], [-1.53, -4.59, 11.86], [-3.06, -6.12, 11.86], [-3.06, -6.11, 14.01], [-1.53, -4.59, 14.04], [-7.63, -4.58, 16.15], [-3.06, -6.11, 16.18], [-3.07, -6.11, 18.17], [-1.54, -4.6, 18.58], [-1.53, -1.53, 7.63], [-3.06, -3.06, 7.53], [-3.06, -3.06, 9.72], [-1.53, -1.53, 9.7], [-1.53, -1.53, 11.86], [-3.06, -3.06, 11.86], [-3.06, -3.06, 14.02], [-1.53, -1.53, 14.04], [-1.52, -1.54, 16.15], [-3.05, -3.06, 16.21], [-3.08, -3.06, 18.22], [-1.54, -1.52, 18.59], [-4.59, -7.65, 7.63], [-6.12, -9.18, 7.53], [-6.12, -9.17, 9.72], [-4.59, -7.65, 9.7], [-4.59, -7.64, 11.86], [-3.06, -0.0, 11.86], [-3.06, -0.0, 14.01], [-4.59, -7.65, 14.02], [-4.58, -7.66, 16.14], [-3.06, -0.01, 16.18], [-3.07, -0.01, 18.17], [-4.58, -7.67, 18.38], [-7.65, -7.65, 7.63], [-3.06, -9.18, 7.53], [-3.06, -9.17, 9.72], [-7.65, -7.65, 9.7], [-7.65, -7.64, 11.86], [-0.0, -0.0, 11.86], [-9.17, -9.18, 14.01], [-7.65, -7.65, 14.02], [-7.64, -7.64, 16.14], [-6.12, -0.01, 16.19], [-9.16, -9.14, 18.25], [-7.64, -7.63, 18.38], [-6.94, -8.56, 30.87], [-4.88, -8.57, 29.91], [-2.82, -1.22, 29.2], [-4.87, -8.56, 27.72], [-2.81, -1.23, 26.92], [-6.86, -8.57, 26.15], [-2.79, -1.22, 24.66], [-6.85, -8.56, 23.92], [-4.79, -8.56, 23.12], [-6.89, -8.5, 21.66], [-4.81, -8.55, 20.83], [-2.69, -1.2, 21.6], [-0.82, -1.22, 30.87], [-4.88, -1.22, 29.91], [-5.88, -3.06, 29.2], [-4.87, -1.22, 27.72], [-5.87, -3.06, 26.92], [-0.75, -1.22, 26.15], [-5.86, -3.06, 24.67], [-0.73, -1.22, 23.91], [-4.78, -1.23, 23.17], [-0.61, -1.24, 21.7], [-4.71, -1.28, 20.86], [-5.81, -3.06, 20.29], [-6.94, -4.89, 30.87], [-4.88, -4.89, 29.91], [-5.88, -6.73, 29.2], [-4.87, -4.89, 27.72], [-5.87, -6.73, 26.92], [-6.86, -4.9, 26.15], [-5.85, -6.74, 24.67], [-6.84, -4.91, 23.91], [-4.77, -4.9, 23.16], [-6.72, -4.89, 21.7], [-4.71, -4.85, 20.86], [-5.84, -6.59, 20.29], [-3.88, -3.05, 30.87], [-1.82, -3.06, 29.91], [-2.82, -4.89, 29.2], [-1.81, -3.06, 27.72], [-2.81, -4.9, 26.92], [-3.8, -3.06, 26.15], [-2.79, -4.9, 24.66], [-3.8, -3.06, 23.96], [-1.73, -3.06, 23.16], [-3.84, -3.06, 21.72], [-1.7, -3.07, 20.94], [-2.69, -4.93, 21.6], [-3.88, -6.72, 30.87], [-7.94, -6.73, 29.91], [-8.94, -8.56, 29.2], [-7.93, -6.73, 27.72], [-8.93, -8.57, 26.92], [-3.8, -6.73, 26.15], [-8.91, -8.57, 24.67], [-3.79, -6.75, 23.91], [-7.85, -6.74, 23.12], [-3.83, -6.81, 21.66], [-7.87, -6.76, 20.83], [-8.9, -8.71, 20.29]], "relaxed_positions_A": [[-4.59, -4.59, 7.63], [-6.12, -6.12, 7.53], [-6.12, -6.12, 9.72], [-4.59, -4.59, 9.7], [-4.59, -4.59, 11.86], [-6.12, -6.12, 11.86], [-6.12, -6.12, 14.02], [-4.59, -4.58, 14.03], [-4.6, -4.59, 16.16], [-6.12, -6.11, 16.19], [-6.1, -6.16, 18.28], [-4.59, -4.6, 18.39], [-4.59, -1.53, 7.63], [-6.12, -3.06, 7.53], [-6.12, -3.06, 9.72], [-4.59, -1.53, 9.7], [-4.59, -1.53, 11.86], [-6.12, -3.06, 11.86], [-6.11, -3.06, 14.01], [-4.59, -1.53, 14.03], [-4.6, -1.53, 16.16], [-6.13, -3.06, 16.21], [-6.1, -3.06, 18.3], [-4.59, -1.52, 18.4], [-1.53, -4.59, 7.63], [-3.06, -6.12, 7.53], [-3.06, -6.12, 9.72], [-1.53, -4.59, 9.7], [-1.53, -4.59, 11.86], [-3.06, -6.12, 11.86], [-3.06, -6.11, 14.01], [-1.53, -4.59, 14.04], [-7.64, -4.58, 16.14], [-3.06, -6.11, 16.19], [-3.08, -6.1, 18.21], [-1.55, -4.6, 18.62], [-1.53, -1.53, 7.63], [-3.06, -3.06, 7.53], [-3.06, -3.06, 9.72], [-1.53, -1.53, 9.7], [-1.53, -1.53, 11.86], [-3.06, -3.06, 11.86], [-3.06, -3.06, 14.01], [-1.53, -1.53, 14.04], [-1.52, -1.54, 16.14], [-3.05, -3.06, 16.22], [-3.09, -3.06, 18.25], [-1.55, -1.52, 18.61], [-4.59, -7.65, 7.63], [-6.12, -9.18, 7.53], [-6.12, -9.17, 9.72], [-4.59, -7.65, 9.7], [-4.59, -7.64, 11.86], [-3.06, -0.0, 11.86], [-3.06, -0.0, 14.01], [-4.59, -7.64, 14.03], [-4.59, -7.66, 16.15], [-3.06, -0.01, 16.19], [-3.07, -0.02, 18.21], [-4.58, -7.67, 18.38], [-7.65, -7.65, 7.63], [-3.06, -9.18, 7.53], [-3.06, -9.17, 9.72], [-7.65, -7.65, 9.7], [-7.65, -7.64, 11.86], [-0.0, -0.0, 11.86], [-9.17, -9.17, 14.01], [-7.65, -7.65, 14.03], [-7.65, -7.64, 16.15], [-6.12, -0.01, 16.19], [-9.16, -9.14, 18.27], [-7.64, -7.62, 18.39], [-6.94, -8.56, 30.88], [-4.89, -8.56, 29.93], [-2.83, -1.22, 29.22], [-4.88, -8.56, 27.73], [-2.82, -1.22, 26.94], [-6.87, -8.56, 26.17], [-2.79, -1.22, 24.68], [-6.86, -8.54, 23.95], [-4.79, -8.57, 23.13], [-6.89, -8.51, 21.66], [-4.78, -8.54, 20.85], [-2.7, -1.19, 21.55], [-0.82, -1.21, 30.88], [-4.89, -1.22, 29.93], [-5.89, -3.05, 29.22], [-4.88, -1.22, 27.73], [-5.87, -3.06, 26.94], [-0.75, -1.22, 26.17], [-5.87, -3.06, 24.71], [-0.71, -1.23, 23.94], [-4.76, -1.22, 23.16], [-0.62, -1.21, 21.71], [-4.74, -1.29, 20.88], [-5.81, -3.06, 20.26], [-6.94, -4.88, 30.88], [-4.89, -4.89, 29.93], [-5.89, -6.73, 29.22], [-4.88, -4.89, 27.73], [-5.87, -6.73, 26.94], [-6.87, -4.89, 26.17], [-5.86, -6.73, 24.7], [-6.83, -4.9, 23.94], [-4.76, -4.91, 23.16], [-6.73, -4.92, 21.71], [-4.73, -4.83, 20.88], [-5.83, -6.56, 20.24], [-3.88, -3.05, 30.88], [-1.83, -3.06, 29.93], [-2.83, -4.89, 29.22], [-1.82, -3.06, 27.73], [-2.82, -4.89, 26.94], [-3.81, -3.06, 26.17], [-2.79, -4.9, 24.68], [-3.82, -3.06, 23.99], [-1.74, -3.06, 23.16], [-3.81, -3.06, 21.7], [-1.69, -3.06, 20.94], [-2.7, -4.93, 21.55], [-3.88, -6.72, 30.88], [-7.95, -6.73, 29.93], [-8.95, -8.56, 29.22], [-7.94, -6.73, 27.73], [-8.93, -8.57, 26.94], [-3.81, -6.73, 26.17], [-8.92, -8.57, 24.7], [-3.8, -6.76, 23.95], [-7.85, -6.73, 23.13], [-3.83, -6.79, 21.66], [-7.84, -6.76, 20.85], [-8.89, -8.74, 20.25]], "largest_force_eV_per_A": 0.017}, "notes_on_the_results": {"warnings": ["The joined cell has rearranged, moving an atom of H in YH₂ by 1.4 Å, and another search could end elsewhere."]}, "run_times": ["structure search with the learned potential PET-MAD and D3 (132 atoms): 178 s on 16 vCPUs (Intel Xeon).", "r²SCAN+rVV10 relaxation of a slab in our DFT code, 3 runs (60 to 132 atoms): 91 to 359 s each on 16 vCPUs (Intel Xeon).", "r²SCAN+rVV10 single point of a slab in our DFT code, 3 runs (60 to 132 atoms): 45 to 273 s each on 16 vCPUs (Intel Xeon)."]}